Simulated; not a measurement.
{"formula": "Y4MgRh2Cu", "space_group": "P4/mmm", "property": "orbital make-up of the electronic states", "method": {"name": "r²SCAN, with Löwdin's projections of the states", "program": "our DFT code", "known_error": "In our tests on 61 crystals, our DFT code and VASP agreed within 0.05 eV on a centre and 1 point on a share nine times in ten, but another choice of orbitals often changes a share by 10 to 60% of itself, and typically moves a centre by 0.1 eV, or by 0.3 for an early metal's d and 0.7 for a metal's p."}, "notes": ["Our DFT code projects the states on free atoms' orbitals, made orthogonal by Löwdin's method, and our own script averages over energy, so counts and shares are approximate.", "A shell's centre is the mean energy of the middle 80% of its filled states, over all its element's atoms, and its marks are the means around their 10% and 90% points. Its count includes its share of the bonds, so a formally empty shell has one too.", "Energies are from the Fermi level, and states are counted down to −12 eV, or −17 for Y 4d. A shell may have gaps between its marks, so its centre is a mean and needn't be a level. Weight in a distant band can pull a mark far out, and the centre too.", "Densities of states are of both spins, and are converged to about 5%, except beside narrow peaks and in dips. Those at the Fermi level are averaged over about 0.1 eV, so beside a steep edge they take in its tail.", "The rest of the states lies in shells that aren't named, such as most elements' outer s, or in no orbital, as between the atoms. Most metals' empty p shells aren't projected on, so their neighbours' counts and shares take in part of that weight.", "The d shell of Y is wide enough to take in part of the neighbours' states, so its weight in the filled states and at the Fermi level can be too high."], "values": {"filled_shells": {"Y 4d": {"electrons_per_atom": 2.2, "centre_eV": -2.0, "lower_mark_eV": -3.7, "upper_mark_eV": -0.3}, "Rh 4d": {"electrons_per_atom": 8.4, "centre_eV": -2.32, "lower_mark_eV": -3.1, "upper_mark_eV": -1.5}, "Cu 3d": {"electrons_per_atom": 9.7, "centre_eV": -3.2, "lower_mark_eV": -3.5, "upper_mark_eV": -2.4}}, "states_at_the_fermi_level_per_eV_per_atom": 0.59, "mean_states_per_eV_per_atom_in_ranges_from_the_fermi_level": {"−1.5 to 0 eV": 0.53, "−0.3 to 0 eV": 0.66, "0 to 0.3 eV": 0.63, "0 to 1.5 eV": 0.8}, "shares_at_the_fermi_level_percent": {"Y 4d": 58, "Rh 4d": 14, "Cu 3d": 2, "the rest": 26}, "states_at_the_fermi_level_per_eV_per_atom_of_its_element": {"Y 4d": 0.69, "Rh 4d": 0.34, "Cu 3d": 0.091}}, "structure": {"cell": {"a": 4.94, "c": 7.05}, "sites": [["Y", "4i", 0, 0.5, 0.2612], ["Mg", "1a", 0, 0, 0], ["Rh", "1b", 0, 0, 0.5], ["Rh", "1c", 0.5, 0.5, 0], ["Cu", "1d", 0.5, 0.5, 0.5]], "relaxed_in": "r²SCAN", "starting_structure": "a calculated one from the Open Quantum Materials Database"}, "ground_state": {"method": "r²SCAN", "program": "our DFT code", "energy_above_hull_meV_per_atom": 88, "magnetic_order": "none"}, "notes_on_the_results": {"notes": ["Within 1.5 eV of the Fermi level the density of states, per eV and atom and averaged over about 0.1 eV, is highest (1.61) at the upper end of that range. Within 1.5 eV of the Fermi level it is lowest (0.14) at −1.15 eV."]}, "run_times": {"this_property": ["Our DFT code, r²SCAN single point with density of states (8 atoms, 245 k-points, 1,690-point k-mesh for the density of states): 12 s on 16 vCPUs (AMD EPYC)."]}}